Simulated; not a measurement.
{"formula": "SnVO4", "space_group": "Cmmm", "property": "band gap and magnetic moments under pressure", "method": {"name": "r²SCAN+U (U = 1 eV on V), from cells of slightly less and more volume with the shape and atoms relaxed, at 0 K", "program": "dft", "known_error": "In our tests of r²SCAN on nine mostly stiff crystals without moments, the gap's dE/d ln V was on average 1.0 eV from the measured one and its dE/dP 7 meV per GPa, though a soft crystal's error per GPa can be many times that, and those tests say nothing of a magnet's slopes."}, "notes": ["The slopes leave out spin–orbit coupling, which can change them.", "The remaining notes are on the crystal's structure and ground state.", "r²SCAN+U can choose the wrong magnetic order, or give one to a crystal that really has none.", "A U can give moments to a compound with one d electron that really has none, as it does the metal SrVO₃, and VO₂, whose ions really pair."], "caution": "Some of these results are doubtful; see the notes after them.", "values": {"gap_slope_with_pressure_meV_per_GPa": 1.5, "gap_slope_with_log_volume_eV": -0.35, "least_direct_gap_slope_with_log_volume_eV": -0.42, "log_moment_slope_with_log_volume": 0.57, "hydrostatic_bulk_modulus_GPa": 232}, "structure": {"cell": {"a": 6.476, "b": 6.521, "c": 3.107}, "sites": [["Sn", "2a", 0, 0, 0], ["V", "2c", 0.5, 0, 0.5], ["O", "4h", 0.208, 0, 0.5], ["O", "4i", 0, 0.3138, 0]], "relaxed_in": "r²SCAN+U (U = 1 eV on V)", "starting_structure": "a calculated one from the Materials Project"}, "ground_state": {"method": "r²SCAN+U", "program": "dft", "energy_above_hull_meV_per_atom": 27, "band_gap_eV": 1.16, "band_gap_with_spin_orbit_eV": 1.16, "magnetic_order": "ferromagnetic"}, "notes_on_the_results": {"notes": ["With 2% less and more volume (steps of 0.02 in ln V), and the shape and atoms relaxed, in the same magnetic order, the pressure changes by +4.86 and −4.42 GPa, which is a bulk modulus of 232 GPa. Each 1% of volume changes a by 0.36%, b by 0.41% and c by 0.23%.", "The r²SCAN+U gap changes by +5 meV when squeezed and by −9 meV when stretched, so dE/d ln V is −0.35 eV and dE/dP is 1.5 meV per GPa. The two sides differ, so that slope is rough.", "The least direct gap changes by +7 meV when squeezed and by −10 meV when stretched, so its dE/d ln V is −0.42 eV and its dE/dP is 1.8 meV per GPa.", "The integral of the spin density's size, which is 0.20 μB per atom, changes by −1.09% when squeezed and by +1.20% when stretched, so d ln m/d ln V is 0.57. The net moment doesn't change.", "A slope of under 1 eV in the volume is within the method's error, so even its sign is unsure."]}, "run_times": {"this_property": ["r²SCAN+U relaxation in a fixed cell, 6 runs (6 atoms, 576 k-points, spin-polarised): from 7 s (1 step) to 12 s (3 steps) on 16 vCPUs (AMD EPYC), summing to 52 s.", "r²SCAN+U single point with band energies, 3 runs (6 atoms, 576 k-points, bands at 89 k-points, spin-polarised): 15 to 19 s each on 4 vCPUs (AMD EPYC), summing to 52 s.", "Together these used 17 vCPU-minutes."]}}